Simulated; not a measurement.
{"formula": "HoPt2", "space_group": "Fd-3m", "property": "relaxed structure and ground state", "method": {"name": "PBE0", "program": "our DFT code", "in_general": "The crystal is relaxed with density functional theory in our DFT code, a plane-wave PAW code, using PBE0, a hybrid functional with a quarter of exact exchange, with spin. DFT starts from a learned potential's guess (PET-MAD or PET-OMat) where that lies near the starting structure, and from the starting structure too where the guess goes far. A few collinear magnetic orders are tried wherever a moment survives, and the relaxation keeps the starting symmetry unless such an order lowers it. All this is at 0 K, for perfectly ordered crystals, without zero-point energy, spin–orbit coupling, a Hubbard U or long-range dispersion forces. Here r²SCAN relaxes each crystal first and searches its magnetic orders. PBE0 then relaxes it again on a coarser k-mesh, and its energy is corrected to the usual mesh by the change that r²SCAN shows between the two. In HSE06, where we tested it, that leaves an error of about 2 meV per atom in an insulator, and up to 20 in a metal. Where both functionals give a crystal no moments and a gap of over 0.15 eV, and r²SCAN shows that the coarser mesh displaces its structure, that is corrected in the same way.", "caveats": ["Holding 4f in the core can leave false steps in formation energy against La and Lu, which keep it in the valence. We haven't measured them in PBE0. A frozen 4f shell overstates the lanthanides' contraction. In our r²SCAN tests against measured cells, insulators' volumes were typically 2% too large with Pr or Nd and 1 to 2% too small with Dy to Tm, against 0.5% too large with Y, La or Lu.", "Our PAW files hold the 4f electrons of Ho in the core, as those of a trivalent ion, so its 4f moments and levels are left out unless a method treats that shell by name."]}, "notes": ["Ho is calculated as trivalent, with its 4f electrons held in the core, so their moment and levels are left out. Its PAW file is pslibrary's, regenerated by Quantum ESPRESSO 7.5's atomic code with an added f projector that was set by agreement with VASP.", "Holding 4f in the core can leave false steps in formation energy against La and Lu, which keep it in the valence. We haven't measured them in PBE0. A frozen 4f shell overstates the lanthanides' contraction. In our r²SCAN tests against measured cells, insulators' volumes were typically 2% too large with Pr or Nd and 1 to 2% too small with Dy to Tm, against 0.5% too large with Y, La or Lu.", "PBE0 began from r²SCAN's result, and ran on a coarser k-mesh. Its energy is corrected to the usual mesh by the change that r²SCAN shows between the two, which in a metal leaves it uncertain by 5 to 20 meV per atom."], "values": {"volume_Å3_per_atom": 18.32, "density_g_per_cm3": 16.77, "formation_energy_eV_per_atom": -1.232, "band_gap_eV": 0.0, "magnetic_order_without_4f_moments": "none"}, "structure": {"origin_choice": 2, "cell": {"a": 7.605}, "sites": [["Ho", "8a", 0.125, 0.125, 0.125], ["Pt", "16d", 0.5, 0.5, 0.5]], "relaxed_in": "PBE0", "starting_structure": "a measured one from the Crystallography Open Database", "before_relaxation": {"space_group": "Fd-3m", "origin_choice": 2, "cell": {"a": 7.586}, "sites": [["Ho", "8a", 0.125, 0.125, 0.125], ["Pt", "16d", 0.5, 0.5, 0.5]]}}, "measured": ["Measured at an unlisted temperature: a = 7.586 Å (Transactions of the Metallurgical Society of AIME 236, 1509, 1966; COD 1537883). The relaxed volume is 0.8% larger."], "notes_on_the_results": {"notes": ["Relaxed HoPt₂: space group Fd-3m, 6 atoms in the primitive cell, 18.32 Å³ per atom, 16.77 g/cm³", "Neighbours: Ho has 12 Pt at 3.15 Å and 4 Ho at 3.29 Å. Pt has 6 Pt at 2.69 Å and 6 Ho at 3.15 Å [icosahedron].", "Formation energy: −1.232 eV per atom, from hcp Ho (space group P6_3/mmc, with weak ferromagnetic 5d moments in PBE0) and fcc Pt (space group Fm-3m, ferromagnetic in the lowest state that our search found in PBE0, unlike the real metal).", "Magnetism: no moments. Ho's 4f moment is left out, since its 4f electrons are held in the core. No lower state with moments came from a search in r²SCAN, or from a start with high spins in PBE0.", "r²SCAN had relaxed the crystal to 18.39 Å³ per atom.", "Band gap (PBE0): none, so it is a metal."]}, "run_times": {"this_calculation": ["The learned potential PET-OMat, first guess at the structure, which DFT may not use (6 atoms): 7 s on 4 vCPUs (AMD EPYC).", "Our DFT code, r²SCAN single point, 11 runs (6 atoms): from 3 s (5×5×5 k-mesh) to 9 s (7×7×7 k-mesh, spin-polarised, light settings) on 4 vCPUs (Intel Xeon), summing to 66 s.", "Our DFT code, r²SCAN single point, 3 runs (12 atoms, spin-polarised, light settings): from 6 s to 19 s (both of those: 256 k-points) on 16 vCPUs, summing to 43 s.", "Our DFT code, r²SCAN relaxation (6 atoms, 7×7×7 k-mesh, 4 steps): 8 s on 4 vCPUs (Intel Xeon).", "Our DFT code, PBE0 single point, 3 runs (6 atoms, 5×5×5 k-mesh): from 20 s to 38 s (spin-polarised) on 16 vCPUs (AMD EPYC), summing to 90 s.", "Our DFT code, PBE0 relaxation (6 atoms, 5×5×5 k-mesh, 4 steps): 69 s on 16 vCPUs (AMD EPYC).", "Together these used 59 vCPU-minutes."]}}